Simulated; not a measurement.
{"formula": "C6H3CsN2O6", "space_group": "P-1", "property": "spin–orbit splittings at the band edges", "method": {"name": "r²SCAN with spin–orbit coupling", "program": "dft", "known_error": "In our tests on 11 semiconductors with no atom heavier than tellurium, r²SCAN's split-off energies were typically 5% under the measured ones (in Carrier and Wei, arXiv:cond-mat/0403409), while its gaps are usually too narrow, and its spin splittings have had only one test against measurement (Sakano et al., arXiv:1205.3005)."}, "notes": ["The bands, and so the gap, were made self-consistent with spin–orbit coupling, with no atom moved.", "The crystal has an inversion, which with time reversal keeps every level twofold, so no band's spins are split.", "Coordinates of k are in the reciprocal axes of the conventional cell.", "The remaining notes are on the crystal's structure and ground state.", "The gap in r²SCAN+rVV10 is typically 20 to 30% too narrow, by our tests."], "caution": "The crystal's structure or ground state is in some doubt; see the notes after the results.", "structure": {"cell": {"a": 6.763, "b": 7.523, "c": 9.287, "alpha": 92, "beta": 112.87, "gamma": 106.3}, "sites": [["Cs", "2i", 0.2164, 0.1225, 0.4013], ["C", "2i", 0.2116, 0.3797, 0.7914], ["C", "2i", 0.2149, 0.3481, 0.9434], ["C", "2i", 0.2427, 0.5756, 0.7654], ["C", "2i", 0.2527, 0.4861, 0.0599], ["C", "2i", 0.2708, 0.7133, 0.88], ["C", "2i", 0.2783, 0.6741, 0.0265], ["O", "2i", 0.1864, 0.2478, 0.6937], ["O", "2i", 0.2623, 0.4429, 0.2003], ["O", "2i", 0.2646, 0.8011, 0.6063], ["O", "2i", 0.2621, 0.5274, 0.525], ["O", "2i", 0.3039, 0.9762, 0.1009], ["O", "2i", 0.3341, 0.7899, 0.2756], ["N", "2i", 0.2554, 0.6367, 0.6243], ["N", "2i", 0.308, 0.8206, 0.1378], ["H", "2i", 0.1955, 0.2062, 0.9685], ["H", "2i", 0.2925, 0.5614, 0.2674], ["H", "2i", 0.2961, 0.8563, 0.8583]], "relaxed_in": "r²SCAN+rVV10", "starting_structure": "a measured one from the Crystallography Open Database"}, "values": {"r²SCAN_gap_without_the_coupling_eV": 1.63, "r²SCAN_gap_with_the_coupling_eV": 1.63, "valence_top_at": "zone-boundary point k = (−0.5, 0.5, 0.5)", "conduction_bottom_at": "zone-boundary point k = (0.5, 0, 0)", "valence_spin_splitting_meV": 0, "valence_spin_splitting_coefficient_α_eV_Å": 0, "conduction_spin_splitting_meV": 0, "conduction_spin_splitting_coefficient_α_eV_Å": 0}, "ground_state": {"method": "r²SCAN+rVV10", "program": "dft", "energy_above_hull_meV_per_atom": 514, "magnetic_order": "none"}, "notes_on_the_results": {"notes": ["Without the coupling, neither edge is a threefold level that lies clear of the other bands, so no split-off energy is given.", "The remaining notes are on the crystal's structure and ground state.", "Its volume ends 6% smaller than in the measured structure from which it began."]}, "run_times": {"this_property": ["r²SCAN single point, 2 runs (36 atoms): 8 s (24 k-points) and 17 s (100 k-points) on 16 vCPUs (AMD EPYC).", "r²SCAN single point with band energies, 2 runs (36 atoms, 24 k-points): 15 s (bands at 44 k-points) and 18 s (bands at 94 k-points) on 16 vCPUs (AMD EPYC).", "r²SCAN+SOC single point with band energies (36 atoms, 24 k-points, with a search for the band edges over many further k-points): 24 s on 16 vCPUs (AMD EPYC).", "Together these used 22 vCPU-minutes."]}}